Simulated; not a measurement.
{"formula": "YNi2Al", "space_group": "R-3m", "property": "optical response and colour of a metal", "method": {"name": "r²SCAN", "program": "dft", "known_error": "In our tests on 21 metals, its reflectance near 633 nm missed the measured one by 4 percentage points in the median, but by 19 to 28 in copper, TiN and AuAl₂, and in an earlier test by 38 in VN."}, "notes": ["The spectrum is that of independent particles, without local fields or spin–orbit coupling. The free electrons' damping isn't calculated, but taken as 0.1 eV. The transitions between bands are smeared by 0.1 eV, and their lifetimes, which would smooth peaks and dips, are left out.", "A reflectance is a flat surface's at normal incidence, and the colour is that of its mirror reflection in daylight. They and ε are means over polarisations. The film is free-standing and has that mean ε, and the sunlight is AM1.5G. The sphere is far smaller than the wavelength, and a value for a range is a mean over photon energy.", "The lowest plasmon is taken as the first energy at which ε₁ rises through zero with an ε₂ under 2, or under 5 if that zero is sharp. The strongest peak of energy loss can lie far higher. Over 8 eV ε₁ often grazes zero, so the plasmon can be many eV wide, and another zero could have counted. Its energy hasn't been tested against measurement."], "caution": "The crystal's structure or ground state is in some doubt; see the notes after the results.", "values": {"unscreened_plasma_energy_of_free_electrons_eV": 5.59, "least_unscreened_plasma_energy_over_polarisations_eV": 4.08, "polarisation_of_plasmon_and_onset": "across c", "lowest_plasmon_eV": 14.2, "interband_onset_eV": null, "reflectance_percent": {"450 nm": 55, "550 nm": 59, "633 nm": 60, "650 nm": 61}, "permittivity_at_633_nm": {"ε1": -5.8, "ε2": 16}, "interband_ε2": {"0.5 eV": 41, "0.75 eV": 29, "1 eV": 19, "1.25 eV": 18, "1.5 eV": 17, "2 eV": 15, "3 eV": 8.2, "5 eV": 6.3}, "plasmonic_quality_−ε1/ε2_at_633_nm": 0.37, "colour_CIELAB": {"L*": 81, "a*": -1, "b*": 3, "C*": 4}, "sunlight_absorbed_by_an_opaque_piece_percent": 35, "daylight_through_a_10_nm_film_percent": 28, "width_of_hyperbolic_range_eV": 0.0, "absorption_of_a_small_sphere_in_water_um2_per_um3": {"400 to 700 nm": 23, "700 to 1350 nm": 5.7}, "mean_interband_ε2_from_800_to_2500_nm": 23}, "structure": {"cell": {"a": 4.12, "c": 13.633}, "sites": [["Y", "3a", 0, 0, 0], ["Ni", "6c", 0, 0, 0.2002], ["Al", "3b", 0, 0, 0.5]], "relaxed_in": "r²SCAN", "starting_structure": "a calculated one from the Alexandria database"}, "ground_state": {"method": "r²SCAN", "program": "dft", "energy_above_hull_meV_per_atom": 22, "magnetic_order": "none"}, "notes_on_the_results": {"notes": ["The free electrons' plasma energy is 5.59 eV (6.2 across c and 4.1 along c). The plasmon is given for light polarised across c, where the crystal conducts best. That polarisation's ε₁ first rises through zero at 4.54 eV, but with an ε₂ of 4.0 that is too damped to count as a plasmon. With such a loss a zero counts only if its width is under a fifth of its energy, and this one's width is 1.52 eV. The lowest zero that is sharp, or has little loss, is the plasmon at 14.20 eV.", "Up to 8 eV, the mean ε₂ of the transitions between bands has local peaks of 6.7 at 5.2 eV and 5.0 at 7.0 eV. For light polarised across c, the ε₂ of the transitions between bands is already over 1 at 0.3 eV, the lowest energy that is looked at, so no onset is given. A clear window, in which it stays under 1 just above the plasmon, is looked for only where the plasmon lies under 5 eV.", "At 633 nm, depending on the polarisation, it reflects 61% across c and 57% along c, a contrast of 4 points.", "Between 0.5 and 5 eV, a small sphere of it in water absorbs with its most prominent peak at 4.24 eV, where its cross-section for each volume is 77 μm² per μm³ and ε is −1.4 + 4.3i for the polarisation that absorbs most. The sphere's plasmon needs ε₁ near −3.5 and a small ε₂.", "From 1.17 eV to 1.75 eV, ε₁ is negative for one polarisation and positive for another, and that is the widest of several such stretches. But to count as hyperbolic it has to be larger in size than ε₂ in both, and no such range is 0.05 eV wide. Within that stretch it comes nearest at 1.40 eV, where ε is −16 + 17i across c and 6.0 + 22i along c.", "The remaining notes are on the crystal's structure and ground state.", "Another structure of this formula, one built by analogy with a form of YPd₂Al, in space group P6_3/mmc, lies 16 meV per atom below the crystal."]}, "run_times": {"this_property": ["r²SCAN single point with independent-particle optics (4 atoms, 1,024 k-points, 62 bands, k·p interpolation between the k-points): 33 s on 4 vCPUs (AMD EPYC)."]}}